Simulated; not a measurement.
{"formula": "K2Si2O5", "space_group": "Cc", "property": "point defect", "of": {"defect": "Ni on Si's site", "site": ["Si", "4a", 0.446, 0.2525, 0.8028]}, "method": {"name": "r²SCAN supercell at one k-point, searched from several starting structures in PBEsol, corrected for its size, and set against HSE06's band edges", "program": "VASP 6.6.1, with our DFT code for the band edges and the permittivity, and pydefect 0.10.1 for the correction", "known_error": "Twenty-nine levels of Ti to Cu, nearly all in tetrahedral semiconductors, were 0.2 eV from measured ones on average, but both in gaps of over 3.5 eV were 0.8 too high; formation energies were 0.5 eV off for Schottky and Frenkel pairs, nearly all in halides, and a like calculation of neutral oxygen vacancies was 0.8 eV off."}, "notes": ["Only the nearest neighbours are listed, so longer bonds may be left out.", "The remaining notes are on the crystal's structure and ground state.", "The gap in r²SCAN is typically 20 to 30% too narrow, by our tests."], "caution": "Some of these results are doubtful; see the notes after them.", "structure": {"cell": {"a": 16.445, "b": 11.258, "c": 9.958, "beta": 116.19}, "sites": [["K", "4a", 0, 0.015, 0], ["K", "4a", 0.0221, 0.2366, 0.7626], ["K", "4a", 0.0611, 0.4768, 0.9441], ["K", "4a", 0.1587, 0.2236, 0.6012], ["K", "4a", 0.3106, 0.2318, -0.0035], ["K", "4a", 0.363, 0.2413, 0.4082], ["Si", "4a", 0.1046, 0.2713, 0.2158], ["Si", "4a", 0.2007, 0.0269, 0.3541], ["Si", "4a", 0.2205, 0.4839, 0.8026], ["Si", "4a", 0.3284, 0.0175, 0.7001], ["Si", "4a", 0.3416, 0.4823, 0.6433], ["Si", "4a", 0.446, 0.2525, 0.8028], ["O", "4a", 0.0404, 0.298, 0.3023], ["O", "4a", 0.047, 0.2432, 0.0455], ["O", "4a", 0.1199, 0.058, 0.7625], ["O", "4a", 0.1614, 0.3804, 0.8191], ["O", "4a", 0.1658, 0.3915, 0.2402], ["O", "4a", 0.1791, 0.1705, 0.3202], ["O", "4a", 0.2374, 0.015, 0.5372], ["O", "4a", 0.2557, 0.4411, 0.677], ["O", "4a", 0.2907, 0.0039, 0.828], ["O", "4a", 0.3086, 0.4815, 0.4605], ["O", "4a", 0.3647, 0.1558, 0.7126], ["O", "4a", 0.3818, 0.3959, 0.22], ["O", "4a", 0.4004, 0.0818, 0.2235], ["O", "4a", 0.4155, 0.3716, 0.6954], ["O", "4a", 0.4641, 0.2762, 0.9689]], "relaxed_in": "r²SCAN", "starting_structure": "a measured one from the Crystallography Open Database"}, "values": {"stable_charges": null, "transition_levels": null, "formation_energy_with_fermi_level_at_valence_band_top_eV": null, "formation_energy_with_fermi_level_in_mid_gap_eV": null}, "ground_state": {"method": "r²SCAN", "program": "our DFT code", "energy_above_hull_meV_per_atom": 0, "magnetic_order": "none"}, "notes_on_the_results": {"notes": ["Charges from +2 to −4 were calculated, in a supercell of 54 atoms whose images lie 10.0 Å apart. There, at one mean-value k-point, away from Γ, VASP relaxed 41 defect structures with PBEsol, and then, with r²SCAN, the best at each charge that the defect held. A relaxation stops, often at its first step in the second functional, once it is predicted to gain under 4 meV more in the first or 8 meV in the second, and that gain is counted. One that runs out of steps may have up to 50 meV left. The size correction (after Kumagai and Oba) uses a static permittivity of 5.5 to 7.3 by axis. Of three sites it is on the one that is lowest at a charge of −2, by 0.10 and 0.14 eV in PBEsol. Its other charges were started only there, and on another site its levels may differ. Of the six sites that Si has, only three were calculated.", "The band edges are HSE06's, by our DFT code, 6.2 eV apart. Aligned by the mean electrostatic potential, HSE06's valence-band top lies 0.81 eV below r²SCAN's, and its conduction-band bottom 0.27 eV above r²SCAN's, whose gap is 5.09 eV with the supercell's settings. Unless it is said below, a deep level stays put while those edges move, so its depth changes by that edge's shift.", "The defect's levels aren't settled, since at a charge of +2 and −4 the whole cell rearranged. Started from the same rearrangement, the perfect supercell gains nothing that matters in PBEsol, so the rearrangement is the defect's own, and reaches too far for this cell.", "The study goes on without counting those runs of the defect, so none of the numbers below is settled. As the Fermi level rises through the gap, the defect's charge goes from +1 to 0, then −1, then −2. (+1/0) lies 0.57 eV above the valence-band top and 5.60 eV below the conduction-band bottom. (0/−1) lies 2.03 eV above the valence-band top and 4.14 eV below the conduction-band bottom. (−1/−2) lies 4.87 eV above the valence-band top and 1.30 eV below the conduction-band bottom.", "At a charge of −2, with two unpaired electrons and 82% of the atoms' spin on one Ni, it has 4 O at 1.77 to 2.02 Å, where Si had 4 O at 1.57 to 1.66 Å. At a charge of −1, with three unpaired electrons and 67% of the atoms' spin on one Ni, it has 4 O at 1.72 to 1.90 Å, where Si had 4 O at 1.57 to 1.66 Å. At a charge of 0, with four unpaired electrons and 77% of the atoms' spin on one Ni and one O, it has 4 O at 1.70 to 1.86 Å, where Si had 4 O at 1.57 to 1.66 Å. At a charge of +1, with five unpaired electrons and 66% of the atoms' spin on one Ni and one O, it has 4 O at 1.70 to 1.82 Å, where Si had 4 O at 1.57 to 1.66 Å.", "Formation energy, not settled: 1.09 eV with the Fermi level in mid-gap (1.58 eV at the valence-band top and −3.30 eV at the conduction-band bottom), under the conditions of growth that favour the defect most, with chemical potentials, counted from the elements at 0 K, of −1.23 eV for Ni and −7.19 eV for Si, in equilibrium with O₂ gas at 1000 K and 1 bar, solid K₂SiO₃ (structure by analogy) and solid NiO from the Materials Project. Where the energy is below zero, the defect would form until it had moved the Fermi level.", "At a charge of 0 the defect can capture an electron from the conduction-band bottom, which frees 4.14 eV. Its luminescence isn't settled, since its levels aren't, so these numbers are only for information. The atoms then move, by 3.9 amu^½ Å in mass-weighted distance, and give 0.96 eV to phonons, so the emission peaks at 3.18 eV. Of that relaxation, 0.50 eV is the correction for the cell's size, mostly for the ions' polarisation beyond it. The motion and its forces are only those within the cell. By the forces that set off that motion, the phonons' mean energy is 75 meV, and so the Huang–Rhys factor is 13. That makes the band 0.63 eV wide at half its height in the cold, and 0.67 eV at 300 K. The two states' parabolas cross 2.6 eV up, which is the classical barrier to capture without light. Any error in HSE06's gap passes into these energies.", "At a charge of +2, −2 and −4 at least one starting structure didn't settle, or rearranged the whole cell, and is left out. Where Ni has a partly filled d or f shell, its levels are less sure, since r²SCAN misplaces such a shell. The spin isn't settled, since with two unpaired electrons the charge of 0 lies only about 0.10 eV higher than with four. At a charge of +2 a state with four unpaired electrons lay lowest in PBEsol, but had some of its charge in a band. So the one that was kept, with no unpaired electrons, may be an excited state, and that charge more stable than it seems. (+1/0) lies inside r²SCAN's own valence band, and is in the gap only if it really stays put while that edge moves to HSE06's.", "These further numbers aren't settled. States at a charge of +2 and −4 aren't counted, since the whole cell rearranged. If they are counted, then by r²SCAN's own states, at +2, +1, 0, −1, −2, −3 and −4, (+2/0) lies 0.57 eV above the valence-band top, and the uncounted state at a charge of −4 misses being stable by 2.26 eV.", "Another form of this crystal is 4 meV per atom lower, so this one may be unstable to a distortion that this supercell can't hold."]}, "run_times": {"this_property": ["Our DFT code, r²SCAN single point (54 atoms, 12 k-points): 25 s on 16 vCPUs (Intel Xeon).", "Our DFT code, HSE06 single point (54 atoms, 9 k-points): 2.9 min on 32 vCPUs (Intel Xeon).", "Our DFT code, r²SCAN single point with band energies (54 atoms, 3×3×3 k-mesh, bands at 4 k-points): 20 s on 16 vCPUs (Intel Xeon).", "Our DFT code, r²SCAN DFPT Γ-point phonons, permittivity and Born charges with their ground state (54 atoms, 12 k-points, further k-points of its own for the field's response): 6.5 min on 16 vCPUs (Intel Xeon).", "pydefect, finite-size charge corrections, 49 runs: 2 to 3 s each on 4 vCPUs, summing to 1.8 min.", "Its runs, timed or not, include those on the perfect crystal, and any on an element, but not those behind its hull of competing phases."]}}